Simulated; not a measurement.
{"formula": "K2TiSi6O15", "space_group": "P-1", "property": "Seebeck coefficient against doping and temperature", "of": {"carriers": "electrons"}, "method": {"name": "Boltzmann equation at a constant relaxation time, on r²SCAN's bands with spin–orbit coupling", "program": "The DFT code and BoltzTraP2 26.3.1", "known_error": "In our only tests with gaps over 1 eV in r²SCAN, on three oxides and TiCoSb, whose gaps reach 2.2 eV, it fell short of all 14 measured coefficients, typically by a third."}, "notes": ["BoltzTraP2 interpolated the bands from 76 k-points that symmetry leaves distinct, and misses further points near the edges by about 1 meV.", "Each mass is that of one parabolic band with as many electrons and the same conductivity or Seebeck coefficient.", "While one sign of carrier conducts, the coefficient depends on how the relaxation time changes with energy, and not on its length. The second set of values has scattering in proportion to the density of states, which in doped crystals missed measurements by more, nearly always falling short, and sometimes had the wrong sign.", "Doping only moves the Fermi level in the static crystal's bands, which is crude at 10²¹ per cm³. Phonon drag and polarons are left out, and whether the crystal can be so doped or so heated isn't calculated.", "The remaining notes are on the crystal's structure and ground state.", "In a wide-gap oxide of Ti, V, Nb, Ta, Mo or W, the gap in r²SCAN is typically 0 to 15% below the measured edge of absorption, by our tests."], "caution": "Some of these results are doubtful; see the notes after them.", "structure": {"cell": {"a": 6.917, "b": 7.28, "c": 7.494, "alpha": 99.28, "beta": 105.72, "gamma": 112.92}, "sites": [["K", "2i", 0.288, 0.7152, 0.8166], ["Ti", "1a", 0, 0, 0], ["Si", "2i", 0.1482, 0.8334, 0.3711], ["Si", "2i", 0.3049, 0.1899, 0.7444], ["Si", "2i", 0.3128, 0.495, 0.3124], ["O", "1h", 0.5, 0.5, 0.5], ["O", "2i", 0.116, 0.2613, 0.6453], ["O", "2i", 0.1152, 0.2685, 0.1906], ["O", "2i", 0.1724, 0.9116, 0.1888], ["O", "2i", 0.2053, 0.6394, 0.3917], ["O", "2i", 0.2644, 0.105, 0.9211], ["O", "2i", 0.3036, 0.0124, 0.5803], ["O", "2i", 0.448, 0.6067, 0.1798]], "relaxed_in": "r²SCAN", "starting_structure": "a measured one from the Crystallography Open Database"}, "values": {"net_doping_per_cm3": [1e+18, 1e+19, 1e+20, 1e+21], "seebeck_coefficient_microvolt_per_K": {"300 K": [-748, -550, -351, -146], "600 K": [-792, -594, -395, -195], "900 K": [-817, -619, -420, -220]}, "seebeck_coefficient_with_scattering_by_density_of_states_microvolt_per_K": {"300 K": [-725, -527, -328, -127], "600 K": [-781, -583, -384, -185], "900 K": [-811, -613, -414, -215]}, "seebeck_coefficient_by_axis_microvolt_per_K": {"best conducting": {"300 K": [-747, -548, -349, -141], "600 K": [-774, -576, -377, -172], "900 K": [-795, -596, -397, -195]}, "second": {"300 K": [-739, -541, -342, -141], "600 K": [-811, -613, -415, -222], "900 K": [-857, -659, -461, -266]}, "third": {"300 K": [-837, -639, -443, -270], "600 K": [-900, -702, -503, -296], "900 K": [-865, -667, -467, -258]}}, "conductivity_over_relaxation_time_1e18_per_ohm_m_s": {"300 K": [0.00058, 0.0058, 0.057, 0.47], "600 K": [0.00028, 0.0028, 0.028, 0.25], "900 K": [0.00019, 0.0019, 0.019, 0.17]}, "conductivity_over_relaxation_time_by_axis_1e18_per_ohm_m_s": {"best conducting": {"300 K": [0.0014, 0.014, 0.13, 1.1], "600 K": [0.00062, 0.0062, 0.061, 0.53], "900 K": [0.00037, 0.0037, 0.037, 0.33]}, "second": {"300 K": [0.00032, 0.0032, 0.031, 0.25], "600 K": [0.00016, 0.0016, 0.016, 0.14], "900 K": [0.00012, 0.0012, 0.012, 0.12]}, "third": {"300 K": [6e-05, 0.0006, 0.0059, 0.054], "600 K": [7.6e-05, 0.00076, 0.0076, 0.077], "900 K": [7.4e-05, 0.00074, 0.0073, 0.071]}}, "fermi_level_above_the_conduction_band_bottom_eV": {"300 K": [-0.19, -0.13, -0.08, -0.01], "600 K": [-0.43, -0.31, -0.19, -0.06], "900 K": [-0.67, -0.49, -0.31, -0.12]}, "conductivity_mass_in_electron_masses": {"300 K": [48, 49, 49, 59], "600 K": [99, 99, 100, 110], "900 K": [150, 150, 150, 160]}, "seebeck_mass_in_electron_masses": {"300 K": [7.2, 7.2, 7.1, 5.9], "600 K": [5.1, 5.1, 5.0, 4.6], "900 K": [4.1, 4.1, 4.1, 3.8]}, "highest_power_factor_over_relaxation_time_1e10_W_per_m_K2_s": {"300 K": 1.2, "600 K": 0.95, "900 K": 0.84}, "doping_at_that_power_factor_per_cm3": {"300 K": 5e+20, "600 K": 9e+20, "900 K": 1e+21}, "seebeck_coefficient_at_that_power_factor_microvolt_per_K": {"300 K": -206, "600 K": -202, "900 K": -220}, "gap_of_these_bands_eV": 3.89}, "ground_state": {"method": "r²SCAN", "program": "dft", "energy_above_hull_meV_per_atom": 0, "magnetic_order": "none"}, "notes_on_the_results": {"notes": ["The electrons are so heavy that they may hop rather than move in bands, which the calculation assumes.", "The bands have a gap of 3.89 eV, against a gap of 3.89 eV without spin–orbit coupling.", "Within 0.3 eV of their bottom, the conduction bands have minima at the zone-boundary point k = (0, 0.5, −0.5) (one valley), at the zone-boundary point k = (0.5, −0.5, 0) (one valley, 0.10 eV higher) and at Γ (one valley, 0.20 eV higher). Here k is in the reciprocal axes of the conventional cell. Valleys with a barrier of under 15 meV between them count as one.", "The values without an axis are for grains of all orientations side by side. In so low a symmetry the axes are the conductivity's principal ones, which are found anew at each doping and temperature. It can conduct under 5% as well along the third as it does at best, so the coefficient there is of little use.", "The highest power factor is sought among the dopings of 10¹⁷ to 10²¹ per cm³ that give the coefficient the carriers' own sign, and leave the Fermi level within 0.5 eV of the gap. At 900 K it is still rising at one of those limits."]}, "run_times": {"this_property": ["r²SCAN+SOC single point with band energies, 2 runs (24 atoms, 36 k-points): 42 s (bands at 40 k-points) and 70 s (bands at 76 k-points) on 16 vCPUs (Intel Xeon).", "BoltzTraP2, band interpolation and Boltzmann transport (24 atoms, 13 bands, 76 irreducible k-points): 4 s on 4 vCPUs (AMD EPYC).", "BoltzTraP2, band interpolation and search for valleys (24 atoms, 13 bands, 76 irreducible k-points): 2 s on 4 vCPUs (AMD EPYC).", "Together these used 30 vCPU-minutes."]}}